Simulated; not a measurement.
{"formula": "Pd3Pt7", "space_group": "C2/m", "property": "magnetic ground state among collinear orders", "method": {"name": "r²SCAN", "program": "dft", "known_error": "On metals with no moment on V to Ni or in an f shell in our tests, it told rightly whether a magnet has a net moment or is an antiferromagnet in 4 of 7, gave moments to 7 of 18 that have no magnetic order, and made weak magnets' moments several times too large. Its competing phases and elements may have used any of our builds. Put on one zero, their energies agreed within 0.13 meV per atom in nine of ten, but about one magnetic run in fifty ended in another state."}, "notes": ["The moments are spins alone, and a site's is that within a sphere whose radius is about 0.4 of its atom's shortest bond.", "A label such as Pd1 counts that element's sites, in the structure's order.", "The values with spin–orbit coupling rest on a further run, with no atom moved and the spins started along c. All the others leave it out."], "caution": "Some of these results are doubtful; see the notes after them.", "values": {"magnetic_order": "ferromagnetic", "kind_of_order_is_decided_in_this_method": false, "net_moment_μB_per_formula_unit": 2.39, "magnetisation_T": 0.18, "site_moments_μB": {"Pd1": 0.29, "Pd2": 0.25, "Pt1": 0.22, "Pt2": 0.24, "Pt3": 0.25, "Pt4": 0.24}, "spin_polarisation_at_fermi_level_percent": -19, "with_spin_orbit": {"net_spin_moment_μB_per_formula_unit": 0.0}, "without_it_on_the_same_k_points": {"net_spin_moment_μB_per_formula_unit": 1.13}, "list_of_orders": [{"order": "parallel spins", "energy_meV_per_magnetic_atom": 0}, {"order": "no moments", "energy_meV_per_magnetic_atom": 1.4}]}, "structure": {"cell": {"a": 14.148, "b": 3.927, "c": 5.56, "beta": 101.32}, "sites": [["Pd", "2a", 0, 0, 0], ["Pd", "4i", 0.2012, 0, 0.5998], ["Pt", "2c", 0, 0, 0.5], ["Pt", "4i", 0.1998, 0, 0.0979], ["Pt", "4i", 0.4003, 0, 0.2023], ["Pt", "4i", 0.4001, 0, 0.7016]], "relaxed_in": "r²SCAN", "starting_structure": "a calculated one from the Alexandria database"}, "ground_state": {"method": "r²SCAN", "program": "dft", "energy_above_hull_meV_per_atom": 4}, "notes_on_the_results": {"notes": ["By their coarse meshes of k-points, the list's energies can be several meV off.", "The polarisation is averaged over about 0.1 eV, and is negative since it favours the minority spin.", "The magnetic order is undecided, since the lowest states are too close to rank with confidence. One of them has no moments, and the values are for another. DFT often gives a metal weak moments that the real one lacks, so this one's may not be real.", "This is the lowest state found from ten collinear starts. The list's distances and energies, per Pd or Pt atom, are from rougher runs with fewer k-points, on the structure relaxed from parallel spins. With the full k-points, and relaxed only where that promised a gain, the best other state lies 1.4 meV per Pd or Pt atom higher.", "Its states at the Fermi level have no value with spin–orbit coupling, since the ground state and the further runs with it and without it don't all have the same net moment, which may or may not be the coupling's doing.", "The moments vanish in a run with spin–orbit coupling, so the magnetic order that is given may exist only without it."]}}